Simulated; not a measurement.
{"formula": "Cs2LiAlH6", "space_group": "P-3m1", "property": "elastic stiffness", "method": {"name": "r²SCAN, from the stresses under strains of about 1% with the atoms relaxed, at 0 K", "program": "dft", "known_error": "In our tests of r²SCAN on semiconductors and insulators without moments, the bulk modulus was typically 6% from the measured one (167 crystals), and the shear modulus 4%, mostly too high (57)."}, "notes": ["The constants are the independent ones, in Voigt's notation, with x along a and y in the plane of a and b.", "The first three moduli are a polycrystal's, as Hill's means of Reuss's and Voigt's bounds, and they give the sound speeds and the Debye temperature. The hydrostatic bulk modulus is a single crystal's, in the limit of zero pressure. The minimum conductivity is Cahill's estimate of what vibrations alone would carry in the same solid fully disordered, at high temperature, and isn't the crystal's.", "An elastically stable crystal can still have unstable vibrations.", "The remaining notes are on the crystal's structure and ground state.", "The gap in r²SCAN is typically 20 to 30% too narrow, by our tests."], "values": {"bulk_modulus_GPa": 19.6, "shear_modulus_GPa": 13.4, "young_modulus_GPa": 32.7, "poisson_ratio": 0.22, "elastically_stable": true, "elastic_constants_GPa": {"C11": 39.5, "C12": 14.5, "C13": 0.6, "C33": 66.8, "C44": 9.2, "C14": 1.7}, "density_g_per_cm3": 3.13, "hydrostatic_bulk_modulus_GPa": 19.5, "bulk_modulus_bounds_GPa": [19.5, 19.7], "shear_modulus_bounds_GPa": [11.9, 14.9], "universal_anisotropy_index": 1.3, "bulk_over_shear_modulus": 1.47, "young_moduli_along_x_y_z_GPa": [33.6, 33.6, 66.8], "linear_compressibilities_along_x_y_z_per_TPa": [18.4, 18.4, 14.6], "longitudinal_sound_speed_km_per_s": 3.46, "transverse_sound_speed_km_per_s": 2.07, "mean_sound_speed_km_per_s": 2.29, "debye_temperature_K": 269, "minimum_lattice_thermal_conductivity_W_per_m_K": 0.66}, "structure": {"cell": {"a": 6.175, "c": 4.92}, "sites": [["Cs", "2d", "1/3", "2/3", 0.2458], ["Li", "1a", 0, 0, 0], ["Al", "1b", 0, 0, 0.5], ["H", "6i", 0.1311, 0.8689, 0.7175]], "relaxed_in": "r²SCAN", "starting_structure": "a calculated one, made by putting other elements into a structure from the Materials Project or the Crystallography Open Database and relaxing it with the learned potential PET-OMat"}, "ground_state": {"method": "r²SCAN", "program": "dft", "energy_above_hull_meV_per_atom": 0, "magnetic_order": "none"}, "run_times": {"this_property": ["r²SCAN relaxation in a fixed cell for the elastic constants, 4 runs (10 atoms, 150 k-points, 3 steps): 4 to 21 s each on 16 vCPUs, summing to 44 s.", "r²SCAN relaxation in a fixed cell for the elastic constants (10 atoms, 150 k-points, 1 step): 13 s on 4 vCPUs (Intel Xeon).", "Together these used 13 vCPU-minutes."]}}